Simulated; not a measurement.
{"formula": "Cu2HgSiS4", "space_group": "Pmn2_1", "property": "point defect", "of": {"defect": "Mg on Cu's site"}, "method": {"name": "r²SCAN supercell at one k-point, searched from several starting structures in PBEsol, corrected for its size, and set against HSE06's band edges", "program": "VASP 6.6.1, with our DFT code for the band edges and the permittivity, and pydefect 0.10.1 for the correction", "known_error": "Twenty donors' levels were 0.15 eV from measured ones on average, but the seven deeper than 0.1 eV were 0.4 off and the worst 1.4; formation energies were 0.5 eV off for Schottky and Frenkel pairs, nearly all in halides, and a like calculation of neutral oxygen vacancies was 0.8 eV off."}, "notes": ["Charges from +1 to −1 were calculated, in a supercell of 64 atoms whose images lie 11.8 Å apart. There, at one mean-value k-point, away from Γ, VASP relaxed ten defect structures with PBEsol, and then, with r²SCAN, the best at each charge that the defect held. A relaxation stops, often at its first step in the second functional, once it is predicted to gain under 4 meV more in the first or 8 meV in the second, and that gain is counted. One that runs out of steps may have up to 50 meV left. The size correction (after Kumagai and Oba) uses a static permittivity of 10.2 to 15.0 by axis.", "A DX centre isn't ruled out, since the search has missed that deep state of charge −1 in other such donors. Only the nearest neighbours are listed, so longer bonds may be left out.", "The remaining notes are on the crystal's structure and ground state.", "r²SCAN puts Cu's and Ag's filled d levels too high, so such a compound's gap is typically 0.6 to 1.1 eV too narrow, and can close."], "values": {"host_band_gap_eV": 1.64, "stable_charges": [1, 0], "further_charges_may_be_stable": true, "transition_levels": [{"charges": "+1/0", "above_valence_band_eV": 1.62, "below_conduction_band_eV": 0.02, "kind": "shallow donor"}], "formation_energy_with_fermi_level_at_valence_band_top_eV": {"+1": -0.13, "0": 1.49, "-1": 3.21}, "formation_energy_with_fermi_level_in_mid_gap_eV": 0.69, "growth_for_these_energies": {"favours_the_defect": "most", "chemical_potentials_from_elements_at_0_K_eV": {"Mg": -3.03, "Cu": -0.36}, "in_equilibrium_with": ["elemental Hg", "solid Mg₂SiS₄ from the Materials Project"]}}, "structure": {"cell": {"a": 7.609, "b": 6.447, "c": 6.266}, "sites": [["Cu", "4b", 0.2489, 0.1734, 0], ["Hg", "2a", 0, 0.3478, 0.4948], ["Si", "2a", 0, 0.6813, 0.0055], ["S", "2a", 0, 0.3576, 0.0893], ["S", "2a", 0, 0.7116, 0.6647], ["S", "4b", 0.2228, 0.8407, 0.1362]], "relaxed_in": "r²SCAN", "starting_structure": "a calculated one from the Materials Project"}, "ground_state": {"method": "r²SCAN", "program": "our DFT code", "energy_above_hull_meV_per_atom": 0, "magnetic_order": "none"}, "notes_on_the_results": {"notes": ["Aligned by the mean electrostatic potential, HSE06's valence-band top lies 0.72 eV below r²SCAN's, and its conduction-band bottom 0.17 eV above r²SCAN's, whose gap is 0.75 eV with the supercell's settings. These values leave out spin–orbit coupling, which hardly changes the ground state's gap. Unless it is said below, a deep level stays put while those edges move, so its depth changes by that edge's shift.", "The level (+1/0) is shallow: no deeper state of its electron was found by a search that began in PBEsol, and a hydrogen-like model with a calculated band mass of 0.22 free-electron masses binds it by roughly 0.02 eV. No negative state was found to be stable in the gap (though the crossing (+1/−1) lies only 0.03 eV inside the conduction band).", "At a charge of +1, it has 4 S at 2.42 Å, where Cu had 4 S at 2.30 Å.", "At a charge of −1 it or the atoms near it can rearrange, but the best such structure that was found misses being stable by 0.09 eV where it comes nearest: it has 4 S at 2.42 to 2.55 Å and 1 Hg at 2.86 Å, where Cu had 4 S at 2.30 Å, and lies 0.3 Å off the site, and one S atom has moved 1.1 Å off its site.", "With the Fermi level less than 0.13 eV above the valence-band top its energy is below zero, so it would form until it had pushed the Fermi level back."]}, "run_times": {"this_property": ["Our DFT code, r²SCAN single point (16 atoms, 36 k-points): 13 s on 4 vCPUs (AMD EPYC).", "Our DFT code, HSE06 single point with band energies (16 atoms, 54 k-points, bands at 2 k-points): 2.4 min on 16 vCPUs (AMD EPYC).", "Our DFT code, r²SCAN single point with band energies (16 atoms, 64 k-points, bands at 4 k-points): 13 s on 4 vCPUs (AMD EPYC).", "Our DFT code, r²SCAN DFPT Γ-point phonons, permittivity and Born charges with their ground state (16 atoms, 120 k-points, 504-point k-mesh for the density and further k-points of its own for the field's response): 3.1 min on 16 vCPUs (AMD EPYC).", "pydefect, finite-size charge corrections, 9 runs: 2 s each on 4 vCPUs (Intel Xeon), summing to 18 s.", "Its runs, timed or not, include those on the perfect crystal, and any on an element, but not those behind its hull of competing phases."]}}